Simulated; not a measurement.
{"formula": "TmRu2Si2", "space_group": "I4/mmm", "property": "optical response and colour of a metal", "method": {"name": "r²SCAN", "program": "our DFT code", "known_error": "In our tests on 21 metals, its reflectance near 633 nm missed the measured one by 4 percentage points in the median, but by 19 to 28 in copper, TiN and AuAl₂, and in an earlier test by 38 in VN."}, "notes": ["The spectrum is that of independent particles, without local fields or spin–orbit coupling. The free electrons' damping isn't calculated, but taken as 0.1 eV. The transitions between bands are smeared by 0.1 eV, and their lifetimes, which would smooth peaks and dips, are left out.", "A reflectance is a flat surface's at normal incidence, and the colour is that of its mirror reflection in daylight. They and ε are means over polarisations. The film is free-standing and has that mean ε, and the sunlight is AM1.5G. The sphere is far smaller than the wavelength, and a value for a range is a mean over photon energy.", "The 4f electrons of Tm are held in the core, so every transition from or to them is missing.", "The lowest plasmon is taken as the first energy at which ε₁ rises through zero with an ε₂ under 2, or under 5 if that zero is sharp. The strongest peak of energy loss can lie far higher. Over 8 eV ε₁ often grazes zero, so the plasmon can be many eV wide, and another zero could have counted. Its energy hasn't been tested against measurement.", "The remaining notes are on the crystal's structure and ground state.", "Tm is calculated as trivalent, with its 4f electrons held in the core, so their moment and levels are left out. Its PAW file is pslibrary's, regenerated with an added f projector that was set by agreement with VASP."], "values": {"unscreened_plasma_energy_of_free_electrons_eV": 4.69, "least_unscreened_plasma_energy_over_polarisations_eV": 4.29, "polarisation_of_plasmon_and_onset": "along c", "lowest_plasmon_eV": 18.45, "interband_onset_eV": null, "reflectance_percent": {"450 nm": 39, "550 nm": 46, "633 nm": 46, "650 nm": 46}, "permittivity_at_633_nm": {"ε1": 6.0, "ε2": 14}, "interband_ε2": {"0.5 eV": 36, "0.75 eV": 31, "1 eV": 23, "1.25 eV": 16, "1.5 eV": 9.8, "2 eV": 15, "3 eV": 9.9, "5 eV": 8.6}, "colour_CIELAB": {"L*": 74, "a*": -3, "b*": 7, "C*": 7}, "sunlight_absorbed_by_an_opaque_piece_percent": 48, "daylight_through_a_10_nm_film_percent": 30, "width_of_hyperbolic_range_eV": 0.0, "absorption_of_a_small_sphere_in_water_um2_per_um3": {"400 to 700 nm": 18, "700 to 1350 nm": 8.2}, "mean_interband_ε2_from_800_to_2500_nm": 23}, "structure": {"cell": {"a": 4.147, "c": 9.425}, "sites": [["Tm", "2a", 0, 0, 0], ["Ru", "4d", 0, 0.5, 0.25], ["Si", "4e", 0, 0, 0.3687]], "relaxed_in": "r²SCAN", "starting_structure": "a calculated one from the Materials Project"}, "ground_state": {"method": "r²SCAN", "program": "our DFT code", "energy_above_hull_meV_per_atom": 0, "magnetic_order_without_4f_moments": "none"}, "notes_on_the_results": {"notes": ["The free electrons' plasma energy is 4.69 eV (4.3 across c and 5.4 along c). The plasmon is given for light polarised along c, where the crystal conducts best. That polarisation's ε₁ first rises through zero at 2.59 eV, but with an ε₂ of 6.3 that is too damped to count as a plasmon. The lowest zero that is sharp, or has little loss, is the plasmon at 18.45 eV.", "Up to 8 eV, the mean ε₂ of the transitions between bands has local peaks of 41 at 0.6 eV and 15 at 2.1 eV. For light polarised along c, the ε₂ of the transitions between bands is already over 1 at 0.3 eV, the lowest energy that is looked at, so no onset is given. A clear window, in which it stays under 1 just above the plasmon, is looked for only where the plasmon lies under 5 eV.", "At 633 nm, by axis, ε is 10 + 17i across c and −2.4 + 9.7i along c. Depending on the polarisation, it reflects 46% across c and 48% along c, a contrast of 2 points.", "The absorption of a small sphere of it in water has no strong, clear peak between 0.5 and 5 eV, but rises to 41 μm² per μm³ by 5 eV. The sphere's plasmon needs ε₁ near −3.5 and a small ε₂.", "From 1.42 eV to 2.59 eV, ε₁ is negative for one polarisation and positive for another, and that is the widest of several such stretches. But to count as hyperbolic it has to be larger in size than ε₂ in both, and no such range is 0.05 eV wide. Within that stretch it comes nearest at 1.64 eV, where ε is 6.8 + 10i across c and −7.2 + 10i along c."]}, "run_times": {"this_property": ["Our DFT code, r²SCAN single point with independent-particle optics (5 atoms, 864 k-points, 40 empty bands): 2.4 min on 4 vCPUs (AMD EPYC)."]}}